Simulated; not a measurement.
{"material": "amorphous Ti₄₇Zr₂₇Al₂₆", "nominal_atomic_percent": {"Al": 26.0, "Ti": 47.0, "Zr": 27.0}, "how_its_cells_were_made": "The learned potential PET-MAD-S 1.6 cooled 6 melts of about 100 atoms (starting temperature 2000 to 2400 K) at 22 to 210 K/ps, with its pressure corrected to DFT's, to 45% of their starting temperature, and then to 300 K in a few ps. VASP, in r²SCAN at one k-point, without spin, then relaxed each glass's atoms and volume at 0 K. So fast a quench leaves more disorder than a real glass has, and the composition may really crystallise or unmix.", "cell": "Number 2 of 6. One cell's values scatter about the glass's.", "atoms_in_the_cell": {"Al": 26, "Ti": 47, "Zr": 27}, "structure": {"method": "A learned potential's quench, relaxed in r²SCAN by VASP.", "cubic_cell_side_angstrom": 12.272, "positions_angstrom": {"Al": [[7.05, 8.22, 9.97], [10.63, 3.77, 1.97], [12.1, 8.47, 12.01], [10.73, 4.35, 11.37], [2.48, 11.63, 11.87], [11.61, 0.08, 5.32], [1.85, 11.92, 4.19], [7.38, 1.69, 1.8], [4.58, 6.87, 12.07], [9.07, 5.4, 5.88], [4.05, 6.94, 5.68], [5.22, 0.44, 10.26], [9.95, 4.69, 8.42], [7.28, 5.39, 8.17], [0.96, 3.93, 6.3], [9.21, 0.15, 6.4], [3.94, 11.28, 6.34], [0.56, 8.5, 7.13], [5.6, 3.02, 5.03], [3.01, 3.87, 1.25], [2.66, 7.45, 10.14], [0.84, 5.04, 2.42], [6.21, 7.28, 3.05], [7.47, 1.14, 11.45], [0.52, 1.48, 7.44], [10.83, 9.57, 1.92]], "Ti": [[7.04, 10.72, 11.39], [6.48, 5.75, 5.3], [6.42, 5.17, 10.96], [7.69, 2.98, 6.84], [2.98, 2.01, 11.37], [0.63, 7.73, 2.37], [5.2, 0.07, 0.67], [11.2, 4.86, 4.34], [3.02, 11.97, 8.9], [4.85, 2.24, 2.5], [8.14, 3.67, 3.88], [8.98, 6.27, 10.52], [0.02, 9.78, 4.45], [9.29, 10.74, 4.09], [0.71, 0.91, 10.13], [5.94, 10.64, 8.62], [11.16, 11.78, 8.21], [5.42, 1.1, 7.18], [6.37, 8.14, 7.16], [8.9, 11.59, 1.17], [6.79, 11.22, 2.83], [5.46, 2.83, 12.15], [10.43, 9.77, 6.42], [0.59, 2.75, 0.24], [8.48, 10.05, 8.26], [8.25, 4.2, 0.47], [6.84, 11.09, 6.12], [7.44, 7.09, 0.35], [7.36, 1.05, 4.64], [2.41, 1.05, 1.8], [4.94, 6.66, 8.96], [4.7, 4.58, 7.07], [5.74, 9.19, 1.13], [10.47, 1.81, 9.21], [1.28, 11.08, 6.91], [1.2, 10.38, 1.99], [8.57, 5.86, 3.07], [4.81, 0.24, 4.22], [2.5, 9.24, 4.83], [7.77, 0.7, 8.61], [10.84, 9.23, 9.15], [11.55, 6.11, 6.89], [8.39, 3.3, 10.06], [7.99, 8.44, 5.25], [8.29, 8.78, 2.32], [9.2, 7.48, 7.75], [9.38, 11.72, 10.41]], "Zr": [[0.37, 3.77, 9.33], [1.19, 5.83, 12.1], [5.79, 4.83, 1.86], [10.49, 2.78, 6.29], [11.94, 6.78, 9.71], [1.22, 6.6, 4.93], [10.4, 6.57, 1.03], [10.51, 7.63, 4.35], [1.2, 9.92, 9.78], [11.82, 0.15, 2.27], [5.3, 9.37, 4.58], [5.84, 3.02, 9.19], [2.16, 5.96, 7.88], [2.92, 1.76, 5.8], [3.23, 4.36, 4.28], [2.95, 2.59, 8.46], [9.33, 9.03, 11.56], [3.42, 8.97, 7.74], [3.36, 7.03, 2.62], [3.76, 10.62, 2.34], [10.12, 1.69, 0.01], [11.73, 11.32, 11.89], [2.55, 8.8, 0.25], [3.51, 4.67, 10.52], [0.59, 2.5, 3.81], [4.53, 9.72, 10.76], [9.73, 1.4, 3.46]]}}, "density": {"method": "The volume that VASP's r²SCAN gave after the learned potential's quench.", "known_error": "Against 31 measured amorphous metals it was 3% high on average, and its root-mean-square error in a change was 9%.", "g_per_cm3": 4.86}, "resistivity": {"method": "Calculated by the Kubo–Greenwood formula, in r²SCAN without spin, by our plane-wave PAW DFT code, at 500 eV on a shifted 3×3×3 mesh. The formula's delta function is broadened to a half-width of 0.1 eV at 1/e of its height. The conductivity is averaged over the axes. The structure is VASP's relaxed one, with no thermal motion, so the temperature enters only by the Fermi function. Spin–orbit coupling, localisation beyond the cell, and a real sample's impurities, voids and surfaces are left out.", "known_error": "It narrowly missed our bar on 93 measured amorphous metals with under 40% of Mn, Fe and Co. It was about 10% low on average, and the root-mean-square error of the logarithm was 26% (32% among films), against 53% for one constant. By a split made afterwards, the 71 that are based on transition metals give 21% against 28%, with 83% of clearly different pairs in the right order, where our bar is 85%. All ten that measure over 300 µΩ cm came out at 0.4 to 0.7 of that. Only one of the 93 held nitrogen, and none was a boride or phosphide of an early transition metal.", "cautions": ["Some of these results are doubtful; see the notes after them."], "at_300_k_microohm_cm": 198.0, "at_other_broadenings_microohm_cm": {"0.05 eV": 200.0, "0.2 eV": 187.0, "0.4 eV": 172.0}, "notes_on_the_results": {"cautions": ["In this cell, Bragg reflections are stronger than in most of our glasses, and such partial order can lower the resistivity.", "In this cell, the program found no broadening at which the conductivity is level at 300 K.", "Among the checked alloys that were calculated at 100 to 200 µΩ cm, one constant did as well as this method (22%), so a small difference from another such alloy may not be real."]}}, "density_of_states": {"method": "Our sums over the same levels, in r²SCAN without spin, by our plane-wave PAW DFT code, each broadened by exp(−x²/s²) with s = 0.15 eV, and counting both spins.", "known_error": "It wasn't checked against measurements. A measured Sommerfeld coefficient is larger than the bare one, by the electrons' coupling to vibrations and spins.", "at_the_fermi_level_per_ev_and_atom": 0.97}, "run_times": ["r²SCAN ground state and Kubo–Greenwood sums in our DFT code (100 atoms): 281 s on 16 vCPUs (AMD EPYC)."]}